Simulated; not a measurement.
{"formula": "BeGeP2", "space_group": "I-42d", "property": "electronic permittivity and Born charges", "method": {"name": "HSE06 perturbation theory, with the ions held, on the structure from r²SCAN", "program": "dft", "known_error": "In our tests of HSE06 on 19 crystals without moments, the electronic permittivity was typically 2% from the measured one, and at worst 35% too low."}, "notes": ["The indices and the reflectance, at normal incidence, hold well below the gap and above the vibrations, and the polarisability is by Clausius and Mossotti's relation. A single permittivity is a mean over directions, and the single index and the reflectance follow from the mean electronic permittivity. The principal indices are listed lowest first, and the birefringence is their spread.", "Tensors have x along a and y in the plane of a and b, and a Born tensor is that of the atom at its site's listed position, with a row for each direction of the field.", "The structure's stability wasn't tested in HSE06.", "The remaining notes are on the crystal's structure and ground state.", "The gap in r²SCAN is typically 20 to 30% too narrow, by our tests."], "caution": "Some of these results are doubtful; see the notes after them.", "structure": {"cell": {"a": 5.185, "c": 10.398}, "sites": [["Be", "4a", 0, 0, 0], ["Ge", "4b", 0, 0, 0.5], ["P", "8d", 0.2245, 0.25, 0.125]], "relaxed_in": "r²SCAN", "starting_structure": "a calculated one from the Materials Project"}, "values": {"electronic_permittivity": 9.09, "refractive_index": 3.02, "principal_refractive_indices": [3.013, 3.017, 3.017], "birefringence": 0.004, "reflectance_below_the_gap": 0.252, "electronic_polarisability_Å3_per_formula_unit": 12.2, "electronic_permittivity_tensor": [[9.1, 0, 0], [0, 9.1, 0], [0, 0, 9.08]], "born_charges_e": [{"site": "Be", "mean": 0.99, "tensor": [[0.98, 0.24, 0], [-0.24, 0.98, 0], [0, 0, 1.01]]}, {"site": "Ge", "mean": 1.98, "tensor": [[1.93, -0.33, 0], [0.33, 1.93, 0], [0, 0, 2.08]]}, {"site": "P", "mean": -1.49, "tensor": [[-1.35, 0, 0], [0, -1.56, -0.15], [0, -0.31, -1.54]]}]}, "ground_state": {"method": "r²SCAN", "program": "dft", "energy_above_hull_meV_per_atom": 0, "magnetic_order": "none"}, "notes_on_the_results": {"notes": ["The field's k-mesh was a little too coarse. So the response is corrected by two thirds of the change that r²SCAN shows from that mesh to a converged one, since HSE06's electronic permittivity changed by about that share in our tests. Uncorrected, its mean is 8.96.", "Where the gap without exact exchange is narrow or closed, as it is here, HSE06's electronic permittivity can be far off."]}, "run_times": {"this_property": ["HSE06 single point (8 atoms, 32 k-points): 11 s on 16 vCPUs (AMD EPYC).", "HSE06 DFPT permittivity and Born charges with their ground state, 2 runs (8 atoms): 5.3 min (32 k-points) and 9.2 min (147 k-points) on 16 vCPUs (AMD EPYC).", "r²SCAN DFPT permittivity and Born charges with their ground state (8 atoms, 147 k-points): 18 s on 16 vCPUs (AMD EPYC).", "r²SCAN DFPT permittivity and Born charges with their ground state (8 atoms, 147 k-points, 256-point k-mesh for the field's response in a reduced basis): 4.9 min on 4 vCPUs (Intel Xeon 6975P-C).", "Together these used 4.3 vCPU-hours."]}}